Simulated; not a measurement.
{"material": "amorphous SiO₂/largely crystalline HfO₂ with an oxide layer of 50% Ba and 50% V", "family": "dipole layers between amorphous silica and largely crystalline hafnia", "design": {"dopant": "Ba", "codopant": "V", "share": 50}, "added_cations_1e14_per_cm2": {"Ba": 3.63, "V": 3.63}, "method": "Learned potentials made this structure. NEP89 quenched the two films, and PET-MAD relaxed them, and then, with every mass set to 25 u, melted the middle of the stack at 5000 K, held it at 3200 K for 4.5 ps, cooled it to 1400 K in 9 ps and then to 100 K, and relaxed it. r²SCAN at 500 eV (PAW, Γ point, dipole correction) then relaxed it for up to 12 steps, towards 0.12 eV/Å. Atoms tagged 0 stayed where the potentials put them, and those tagged 2 moved as one body. The undoped stacks' and crystalline oxides' values were calculated beforehand in the DFT code, with the same PAW files. A threshold shift is the vacuum step of a blank, which is the same stack with a layer of HfO₂, less this stack's.", "check_against_measurements": "This method missed its check: for six elements, differences between mean shifts were 0.32 V off, where 0.25 was allowed and predicting no change gives 0.44. That supports a large change's direction, and not its size. The other quantities are unchecked. No measured shift was compared for Ba. No measured shift was compared for V.", "limits": "There is no silicon channel, gate metal or fixed charge, and the layer was put at the interface by hand. The potentials have no explicit long-range electrostatics. PET-MAD's energies favour large dipoles more than r²SCAN's do, so it probably exaggerates differences between layers. The slab's free faces can set its gap. The melt's height is fixed by an assumed volume for each oxide, which the added thickness mostly repeats.", "note": "This is one small glass. Its step scatters from glass to glass by 0.6 to 1.2 V, depending on the layer, so only the mean of many is a prediction. A state's shares are as the DFT code divides it among the atoms, and another division would give other shares.", "zero_of_the_shifts": "The blank only adds HfO₂ to HfO₂, which should shift nothing, yet its vacuum step lies 0.26 ± 0.05 V from that of the stack with no layer, for an unknown cause. So the zero of these shifts is unsure by about that much, and those from the blank were mostly more negative than the measured ones.", "threshold_shift_of_all_cells_V": {"mean": -0.621, "standard_error": 0.083, "cells": 127, "mean_from_the_stack_with_no_layer": -0.362}, "r2SCAN": {"vacuum_step_hafnia_less_silica_eV": -3.158, "slab_gap_eV": 1.967, "highest_filled_state_shares": {"Si": 0.04, "O": 0.93, "Hf": 0.0, "V": 0.0, "Ba": 0.03}, "lowest_empty_state_shares": {"Si": 0.0, "O": 0.29, "Hf": 0.07, "V": 0.65, "Ba": 0.0}, "threshold_shift_V": 1.685, "largest_force_left_eV_per_angstrom": 0.11, "dopants": {"Ba": {"effective_coordination_number": 5.21, "oxygen_bond_angstrom": 2.683, "share_of_its_oxygens_on_Si": 0.45, "share_of_its_oxygens_on_Hf": 0.45}, "V": {"effective_coordination_number": 3.66, "oxygen_bond_angstrom": 1.697, "share_of_its_oxygens_on_Si": 0.06, "share_of_its_oxygens_on_Hf": 0.62}}, "Si_O_Si_bridges": 45, "oxygens_on_one_Si": 6, "O_O_bonds": 0}, "structure_from_the_learned_potentials": {"cell_angstrom": [10.5, 10.5, 30.0], "elements": "Si Si O O O O O Si O O Si O O O Si O O O Si O O Si Si O O O O Si O O O O Si O Si O Si O Si O O O O O Si O Si Si Si O O Si Si O O O O O O Si O O O O O Si O Si Si O Si O O O O Hf O Hf Hf Hf O O O O O O Hf Hf Hf O O O Hf Hf Hf O O O O O Hf O O O O Hf Hf O O Hf O Hf O O O Hf Hf O O O Hf Hf O O Hf O Hf Hf O Hf O Hf O O O O O O O O O O O O V O O V V O O O Ba V Ba Ba O Ba O O O O O O O O", "tags": "0001110101000000110010010001101100011110110111111000000001011011000101102221221221121121121221121121222211112222121212121211112221221111111122221111111111111111111111", "positions_angstrom": [[7.484, 8.54, 6.221], [7.099, 0.85, 6.21], [1.597, 6.34, 5.879], [5.582, 0.28, 11.838], [5.38, 4.469, 11.979], [8.249, 0.12, 11.577], [4.735, 9.194, 8.888], [1.807, 9.202, 11.557], [6.748, 2.186, 5.344], [0.346, 9.888, 11.454], [2.865, 2.581, 6.346], [6.34, 3.605, 7.454], [8.898, 7.745, 6.268], [1.711, 3.65, 5.91], [1.023, 4.974, 6.521], [5.766, 0.5, 7.11], [4.604, 6.739, 10.886], [8.043, 4.802, 11.905], [5.43, 6.338, 5.985], [4.28, 2.982, 5.706], [6.973, 2.46, 11.011], [6.027, 9.98, 8.36], [9.657, 0.68, 8.04], [10.068, 2.615, 11.64], [5.428, 6.012, 7.6], [2.886, 7.628, 7.836], [1.308, 4.886, 8.123], [4.158, 5.264, 11.174], [1.358, 6.372, 10.285], [9.919, 5.189, 6.329], [6.697, 0.312, 9.535], [0.202, 5.583, 12.48], [6.574, 5.019, 8.237], [10.076, 2.051, 8.834], [5.82, 3.424, 5.913], [1.62, 2.945, 10.197], [6.914, 0.857, 11.026], [3.884, 1.898, 13.02], [1.524, 6.31, 11.871], [6.456, 7.503, 5.555], [3.83, 1.612, 10.344], [9.984, 4.538, 9.79], [7.07, 8.876, 7.77], [1.71, 7.814, 12.406], [6.772, 4.042, 11.241], [6.629, 4.767, 9.797], [9.17, 5.273, 12.969], [4.039, 0.87, 11.779], [9.36, 9.608, 10.77], [3.097, 2.569, 7.946], [2.08, 8.963, 5.75], [1.762, 10.338, 6.58], [2.645, 7.499, 6.231], [8.332, 1.097, 7.23], [2.472, 10.2, 8.024], [7.482, 9.965, 5.41], [10.321, 6.966, 8.28], [2.405, 8.8, 10.135], [4.007, 6.961, 5.542], [0.426, 5.716, 9.18], [2.906, 10.261, 12.127], [2.395, 1.121, 5.826], [9.468, 10.068, 9.199], [3.821, 4.254, 9.915], [0.201, 0.15, 6.91], [9.241, 6.435, 7.158], [7.943, 5.784, 7.85], [10.465, 2.971, 10.152], [3.154, 8.936, 8.758], [8.825, 8.139, 10.957], [3.084, 2.86, 9.542], [5.884, 4.93, 5.257], [5.514, 4.166, 22.726], [5.516, 7.667, 22.72], [8.042, 0.673, 22.92], [8.526, 5.564, 15.65], [8.039, 7.671, 22.917], [4.258, 0.666, 24.304], [2.979, 3.098, 19.478], [9.507, 4.169, 24.315], [2.788, 7.663, 22.91], [2.419, 8.904, 14.697], [9.51, 2.635, 20.28], [0.267, 0.679, 22.722], [7.464, 4.101, 16.137], [1.463, 5.93, 21.064], [4.259, 4.164, 24.309], [5.408, 0.738, 20.6], [0.246, 7.411, 20.613], [5.547, 2.418, 24.683], [4.166, 4.688, 19.536], [0.263, 4.167, 22.732], [9.508, 7.67, 24.304], [5.493, 7.648, 20.545], [9.903, 10.093, 17.903], [3.108, 2.412, 24.738], [1.277, 9.457, 21.09], [5.79, 9.423, 16.785], [0.299, 9.421, 24.666], [3.077, 9.451, 17.336], [1.676, 9.417, 23.199], [0.265, 7.665, 22.722], [2.792, 0.67, 22.913], [3.109, 9.414, 24.724], [1.168, 4.063, 18.871], [0.188, 0.882, 20.632], [5.778, 4.06, 20.547], [6.43, 5.919, 21.092], [8.358, 5.925, 24.737], [9.511, 0.671, 24.307], [5.518, 0.677, 22.724], [1.672, 2.417, 23.212], [9.084, 0.078, 19.828], [5.547, 9.418, 24.671], [6.216, 0.952, 18.75], [6.924, 5.919, 23.209], [4.539, 0.65, 17.25], [8.039, 4.17, 22.929], [10.125, 5.624, 16.839], [3.109, 5.92, 24.735], [2.432, 9.298, 19.265], [6.926, 9.421, 23.207], [1.096, 0.493, 18.905], [4.361, 3.801, 14.828], [7.91, 2.024, 19.079], [1.515, 2.535, 21.026], [4.256, 7.664, 24.299], [1.671, 5.914, 23.211], [8.36, 9.42, 24.735], [0.088, 4.307, 20.588], [0.298, 5.921, 24.683], [6.923, 2.421, 23.214], [0.582, 8.323, 18.857], [6.942, 3.767, 18.964], [6.328, 9.408, 21.025], [0.412, 10.163, 16.169], [3.626, 7.93, 20.075], [5.656, 1.519, 15.806], [8.478, 6.506, 13.779], [6.864, 2.243, 21.066], [8.36, 2.419, 24.743], [5.547, 5.918, 24.676], [0.299, 2.416, 24.686], [2.788, 4.166, 22.926], [0.972, 4.509, 17.034], [4.346, 2.487, 20.823], [8.896, 1.296, 17.511], [5.055, 2.396, 14.354], [2.151, 9.943, 15.854], [9.405, 4.24, 14.204], [3.851, 0.204, 19.485], [3.117, 0.854, 15.645], [6.648, 7.698, 11.973], [6.837, 8.205, 17.251], [5.149, 4.873, 17.006], [8.456, 1.966, 15.042], [6.199, 7.461, 18.676], [1.458, 3.097, 13.364], [2.779, 5.283, 12.174], [2.388, 5.2, 16.619], [6.487, 2.678, 13.613], [8.428, 8.783, 17.486], [0.709, 3.189, 16.078], [3.765, 2.41, 17.865], [9.483, 5.943, 20.344], [6.944, 6.91, 16.125]]}, "structure_after_r2SCAN": {"cell_angstrom": [10.5, 10.5, 30.0], "elements": "Si Si O O O O O Si O O Si O O O Si O O O Si O O Si Si O O O O Si O O O O Si O Si O Si O Si O O O O O Si O Si Si Si O O Si Si O O O O O O Si O O O O O Si O Si Si O Si O O O O Hf O Hf Hf Hf O O O O O O Hf Hf Hf O O O Hf Hf Hf O O O O O Hf O O O O Hf Hf O O Hf O Hf O O O Hf Hf O O O Hf Hf O O Hf O Hf Hf O Hf O Hf O O O O O O O O O O O O V O O V V O O O Ba V Ba Ba O Ba O O O O O O O O", "tags": "0001110101000000110010010001101100011110110111111000000001011011000101102221221221121121121221121121222211112222121212121211112221221111111122221111111111111111111111", "positions_angstrom": [[7.484, 8.54, 6.221], [7.099, 0.85, 6.21], [1.597, 6.34, 5.879], [5.556, 0.311, 11.871], [5.334, 4.477, 11.996], [8.224, 0.129, 11.57], [4.735, 9.194, 8.888], [1.789, 9.188, 11.547], [6.748, 2.186, 5.344], [0.328, 9.879, 11.455], [2.865, 2.581, 6.346], [6.34, 3.605, 7.454], [8.898, 7.745, 6.268], [1.711, 3.65, 5.91], [1.023, 4.974, 6.521], [5.766, 0.5, 7.11], [4.513, 6.736, 10.915], [7.987, 4.838, 11.957], [5.43, 6.338, 5.985], [4.28, 2.982, 5.706], [6.945, 2.48, 11.099], [6.027, 9.98, 8.36], [9.657, 0.68, 8.04], [10.037, 2.627, 11.636], [5.428, 6.012, 7.6], [2.886, 7.628, 7.836], [1.308, 4.886, 8.123], [4.093, 5.256, 11.196], [1.295, 6.367, 10.322], [9.919, 5.189, 6.329], [6.66, 0.342, 9.545], [0.123, 5.644, 12.566], [6.574, 5.019, 8.237], [10.076, 2.051, 8.834], [5.82, 3.424, 5.913], [1.598, 2.938, 10.204], [6.886, 0.873, 11.038], [3.787, 1.855, 13.096], [1.462, 6.318, 11.904], [6.456, 7.503, 5.555], [3.799, 1.626, 10.388], [9.966, 4.534, 9.783], [7.07, 8.876, 7.77], [1.704, 7.819, 12.434], [6.733, 4.073, 11.259], [6.612, 4.774, 9.806], [9.075, 5.359, 13.038], [4.001, 0.872, 11.813], [9.34, 9.613, 10.767], [3.097, 2.569, 7.946], [2.08, 8.963, 5.75], [1.762, 10.338, 6.58], [2.645, 7.499, 6.231], [8.332, 1.097, 7.23], [2.472, 10.2, 8.024], [7.482, 9.965, 5.41], [10.321, 6.966, 8.28], [2.398, 8.784, 10.134], [4.007, 6.961, 5.542], [0.411, 5.711, 9.176], [2.893, 10.232, 12.142], [2.395, 1.121, 5.826], [9.448, 10.074, 9.202], [3.785, 4.251, 9.934], [0.201, 0.15, 6.91], [9.241, 6.435, 7.158], [7.943, 5.784, 7.85], [10.448, 2.973, 10.144], [3.154, 8.936, 8.758], [8.81, 8.145, 10.964], [3.058, 2.856, 9.543], [5.884, 4.93, 5.257], [5.117, 4.234, 22.946], [5.119, 7.735, 22.939], [7.644, 0.741, 23.14], [8.359, 5.683, 15.713], [7.642, 7.739, 23.137], [3.86, 0.734, 24.523], [2.651, 3.122, 19.638], [9.11, 4.237, 24.535], [2.39, 7.731, 23.13], [2.07, 8.811, 14.953], [9.162, 2.716, 20.49], [-0.13, 0.747, 22.942], [7.315, 4.222, 16.244], [1.093, 6.016, 21.285], [3.862, 4.232, 24.528], [5.056, 0.795, 20.812], [-0.133, 7.484, 20.822], [5.15, 2.486, 24.903], [3.834, 4.713, 19.684], [-0.134, 4.235, 22.952], [9.11, 7.738, 24.524], [5.182, 7.716, 20.745], [9.615, 10.209, 18.098], [2.711, 2.48, 24.958], [0.926, 9.527, 21.314], [5.491, 9.446, 16.945], [-0.098, 9.489, 24.886], [2.765, 9.493, 17.571], [1.279, 9.485, 23.419], [-0.132, 7.733, 22.941], [2.394, 0.738, 23.132], [2.712, 9.482, 24.944], [0.847, 4.128, 19.058], [-0.145, 0.955, 20.848], [5.42, 4.118, 20.734], [6.066, 5.974, 21.308], [7.961, 5.992, 24.956], [9.114, 0.738, 24.526], [5.121, 0.745, 22.944], [1.274, 2.485, 23.432], [8.75, 0.173, 20.029], [5.15, 9.486, 24.89], [5.885, 0.969, 18.968], [6.526, 5.987, 23.428], [4.274, 0.689, 17.396], [7.642, 4.238, 23.149], [9.936, 5.752, 16.938], [2.712, 5.987, 24.954], [2.118, 9.344, 19.489], [6.529, 9.489, 23.427], [0.773, 0.574, 19.134], [4.101, 3.806, 14.909], [7.579, 2.058, 19.296], [1.162, 2.613, 21.243], [3.859, 7.732, 24.518], [1.274, 5.982, 23.431], [7.963, 9.488, 24.955], [-0.237, 4.37, 20.772], [-0.099, 5.989, 24.902], [6.526, 2.488, 23.434], [0.258, 8.396, 19.082], [6.581, 3.785, 19.153], [5.995, 9.474, 21.259], [0.148, 10.238, 16.386], [3.315, 7.991, 20.307], [5.399, 1.607, 16.026], [8.341, 6.591, 13.826], [6.506, 2.301, 21.284], [7.962, 2.487, 24.962], [5.15, 5.986, 24.895], [-0.098, 2.484, 24.905], [2.391, 4.234, 23.146], [0.771, 4.638, 17.214], [3.999, 2.557, 21.016], [8.6, 1.4, 17.712], [4.848, 2.407, 14.488], [1.873, 9.924, 16.055], [9.276, 4.342, 14.3], [3.472, 0.277, 19.756], [2.909, 0.775, 15.753], [6.584, 7.736, 11.88], [6.564, 8.26, 17.446], [4.927, 4.844, 17.117], [8.312, 2.103, 15.206], [5.913, 7.533, 18.882], [1.34, 3.134, 13.354], [2.702, 5.262, 12.194], [2.216, 5.338, 16.937], [6.298, 2.703, 13.802], [8.117, 8.91, 17.721], [0.591, 3.335, 16.225], [3.454, 2.414, 18.042], [9.144, 5.994, 20.522], [6.772, 6.996, 16.306]]}, "run_times": ["melt and quench of 2 cells with the learned potential PET-MAD, 64 runs (166 atoms): 2,913 to 5,235 s each on 4 vCPUs (AMD EPYC, Intel Xeon).", "r²SCAN relaxation, 128 runs (166 atoms): 122 to 1,188 s each on 16 vCPUs (AMD EPYC, Intel Xeon).", "HSE06 single point, 4 runs (166 atoms): 581 to 1,053 s each on 16 vCPUs (AMD EPYC)."]}